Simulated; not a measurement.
{"film": "borophosphosilicate glass with three B and two P to 14 Si", "guest": "Mo", "method": "Plane-wave PAW DFT in our DFT code, at Γ, in fixed periodic cells with one added atom of the guest. Many starts were proposed by a learned potential, and r²SCAN found every structure here, with a cutoff of 330 eV, coarse grids and a held total spin. Energies are single points at those structures, with a free spin and the program's search for lower electronic states, in r²SCAN, r²SCAN+rVV10 and PBEsol at 570 eV, and in HSE06 and DD-PBE0 at 510 eV. (The cutoffs are smooth, and the program's warnings quote their upper ends, 10% higher.) Another method may prefer another site, spin or path than r²SCAN's. DD-PBE0 is PBE0 with 1/ε∞ of exact exchange, here 0.46. A full shell with a wide gap was tested for a magnetic state only in r²SCAN. There is no spin–orbit coupling, and no thermal or zero-point term. A cell's highest filled and lowest empty Kohn–Sham levels are given where they lie at the guest, shifted for its images, which can put them outside the gap.", "cells": "The film is modelled by 5 periodic cells, with no surface, which were chosen from 12 for a low energy and a wide gap. Each was built from chosen groups, with no dangling bond, by Wooten, Winer and Weaire's bond switching on our own rough springs, at a chosen 2.18 g/cm³, so its chemistry is assumed, and a deposited film has more defects. The learned potential PET-MAD-S 1.6 then relaxed each, with or without a brief anneal, and kept whichever of 40 or more local disturbances lowered it, and r²SCAN+rVV10 relaxed it to zero stress. This record uses 2 of them.", "check_against_measurements": "We found no measured energy of solution or charge level to check these against. Ten ions' bonds in silica, two silicate glasses and As₂Se₃ were a mean of 3.7% from those in X-ray absorption, and mostly too long, which missed our mark of 3%. The measured ions have compensating charges nearby, which these lack, and six are in a glass of another composition.", "known_errors": "Cells scatter by a median 0.14 eV, and in 10 trials another seed's first search moved the stablest energy by a mean of 0.15 eV (each about 6% of a typical one), and at worst by 0.65 eV. In cells four times as large, 9 energies at charge +1 moved by a mean of 0.02 eV (about 1%), 16 at +2 by 0.10 eV (2%), and 10 at higher charges by 0.25 eV (5%), and at worst by 0.53 eV. About a tenth of charged sites have a potential that is centred away from the guest, and can be further off. VASP's r²SCAN, at the same structures, differed from 21 energies of solution by a mean of 0.04 eV (1.5%). A search twice as hard found a site over 0.1 eV lower for 16 of 81 charges, and ended that much higher for 3. Real films have rarer and deeper sites, and other defects, than a few small cells do, and their density may differ.", "film_alone": {"atoms_in_a_cell": {"Si": 28, "B": 6, "P": 4, "O": 75}, "density_g_per_cm3": 2.26, "r²SCAN_permittivity_at_Γ_as_a_median_of_three_cells": {"static": 3.95, "optical": 2.19}, "gap_at_Γ_eV": {"r²SCAN": 5.89, "r²SCAN+rVV10": 5.76, "PBEsol": 5.25, "HSE06": 7.01, "DD-PBE0": 9.91}}, "definitions": "An energy of solution is that of moving one atom from its own crystal (bcc Mo, relaxed in each semilocal method on a dense mesh), or from the vacuum, to the lowest site found in a cell. Any electrons go to or from the middle of that method's gap. A real contact sets another Fermi level, and each eV higher adds the charge × 1 eV, so a negative energy needn't mean that the metal dissolves. A charge is the whole cell's, and needn't be the guest's oxidation state. Its images are corrected by Kumagai and Oba's scheme. Charges from 0 to +3 were tried. A learned potential relaxed over 100 starts in a cell, in its voids and its bonds, and at each charge r²SCAN relaxed the lowest few and some others. The guest replaces no atom, so a slow reaction with the film could end lower. A charge has values only if r²SCAN leaves no loose electron, hole or spin in the film in at least half of the cells, though the film's own bonds may take up or give a pair of electrons. A level under 0 or over the gap lies in a band. Two of the film's atoms count as bonded up to 0.33 Å over their covalent radii's sum, unless both are Si, Ge, B or P and they share two or more N, O or C neighbours. A bond is listed as broken or made only if their distance also changes by over 0.5 Å, and a metal's contacts with metals, Si or Ge aren't listed.", "stablest_charge_at_mid-gap": {"r²SCAN": "0", "PBEsol": "0", "HSE06": "+1", "DD-PBE0": "+2"}, "its_mean_energy_of_solution_eV": {"from_its_crystal": {"PBEsol": 2.98}}, "references'_moments_μB": {"the_free_atom": 6.0}, "mean_charge_levels_over_the_valence_edge_eV": {"r²SCAN": {"+3/+2": 0.2, "+2/+1": 2.3}, "r²SCAN+rVV10": {"+3/+2": 0.23, "+2/+1": 2.28, "+1/0": 2.36}, "PBEsol": {"+3/+2": 0.4, "+2/0": 1.59}, "HSE06": {"+3/+2": 0.93, "+2/+1": 3.41, "+1/0": 3.64}, "DD-PBE0": {"+3/+2": 2.53, "+2/+1": 5.71, "+1/0": 6.23}}, "methods_agree_on": {"the_stablest_charge": false, "the_sign_from_its_crystal": true, "the_sign_from_the_free_atom": true}, "by_charge": {"0": {"mean_from_its_crystal_eV": {"PBEsol": 2.98}, "mean_from_the_free_atom_eV": {"HSE06": -2.0, "DD-PBE0": -0.79}, "r²SCAN_lowest_sites": {"cell 1": {"film's_bonds_changed": {"broken": {"P–O": 3}}, "neighbours_Å": "O 1.66, O 1.91, O 1.92, P 2.27", "guest's_Bader_charge_e": 2.07, "cell's_moment_μB": 0, "highest_filled_level": {"over_the_film's_valence_edge_eV": 1.69, "share_on_the_guest": 0.3}, "lowest_empty_level": {"over_the_film's_valence_edge_eV": 3.79, "share_on_the_guest": 0.55}}, "cell 2": {"film's_bonds_changed": {"broken": {"P–O": 3}}, "guest's_Bader_charge_e": 2.11, "cell's_moment_μB": 0, "highest_filled_level": {"over_the_film's_valence_edge_eV": 1.81, "share_on_the_guest": 0.32}, "lowest_empty_level": {"over_the_film's_valence_edge_eV": 4.09, "share_on_the_guest": 0.55}}}}, "+3": {"mean_from_its_crystal_eV": {"r²SCAN": 6.72, "r²SCAN+rVV10": 6.5, "PBEsol": 7.27}, "r²SCAN_lowest_sites": {"cell 1": {"charge_correction_in_that_eV": 3.44, "film's_bonds_changed": {"broken": {"Si–O": 1}, "made": {"Si–O": 1}}, "guest's_Bader_charge_e": 2.03, "cell's_moment_μB": 3.0, "guest's_Hirshfeld_moment_μB": 2.47, "highest_filled_level": {"over_the_film's_valence_edge_eV": -1.37, "share_on_the_guest": 0.66}, "lowest_empty_level": {"over_the_film's_valence_edge_eV": 1.27, "share_on_the_guest": 0.71}}}}}, "doubts": ["Some of these results are doubtful; see the notes after them."], "notes_on_the_results": {"doubts": ["No lower charge than the stablest was tried.", "At charge 0 in cell 1, the state in DD-PBE0 has opposite spins on different atoms, but the structure was found without spin.", "At charge 0 in cell 2, the state in DD-PBE0 has opposite spins on different atoms, but the structure was found without spin.", "At charge +1, the cells' sites rank quite differently in PBEsol and DD-PBE0 than in r²SCAN, so the mean there is probably too high, and its levels unsure."]}, "run_times": ["the guest's starting places, by geometry alone, 2 runs: 15 to 16 s each on 4 vCPUs (AMD EPYC).", "relaxations with a learned potential, and not DFT, 16 runs (114 atoms): 3 to 38 s each on one shared H100.", "relaxations at each charge, in r²SCAN at the searches' cutoff, in our DFT code, 2 runs (114 atoms): 3,526 to 6,656 s each on 16 vCPUs (AMD EPYC, AMD EPYC 9755).", "single points in r²SCAN, then r²SCAN+rVV10, then PBEsol, with the search for lower states, in our DFT code, 10 runs (113 to 114 atoms): 68 to 671 s each on 8 vCPUs (AMD EPYC, Intel Xeon).", "single points in HSE06, then DD-PBE0, with the search for lower states, in our DFT code, 2 runs (113 atoms): 15 to 17 s each on one H200.", "single points in HSE06, then DD-PBE0, with the search for lower states, in our DFT code, 8 runs (114 atoms): 34 to 93 s each on one H100.", "relaxations of the film with the guest taken out, in r²SCAN at the searches' cutoff, in our DFT code, 2 runs (113 atoms): 524 to 813 s each on 4 vCPUs (AMD EPYC 9755, Intel Xeon).", "single points in r²SCAN, with the search for lower states, in our DFT code (113 atoms): 390 s on 8 vCPUs (Intel Xeon).", "relaxations at each charge, in r²SCAN at the searches' cutoff, in our DFT code (114 atoms): 2,288 s on 4 vCPUs (AMD EPYC 9755).", "the free atom in r²SCAN, in our DFT code (1 atoms): 24 s on 8 vCPUs (AMD EPYC).", "the free atom in r²SCAN+rVV10, in our DFT code (1 atoms): 32 s on 8 vCPUs (AMD EPYC).", "the free atom in PBEsol, in our DFT code (1 atoms): 15 s on 8 vCPUs (AMD EPYC).", "the free atom in HSE06, in our DFT code (1 atoms): 23 s on 8 vCPUs (AMD EPYC).", "the free atom in DD-PBE0, in our DFT code (1 atoms): 116 s on 8 vCPUs (Intel Xeon).", "the guest's own crystal, relaxed in r²SCAN, in our DFT code (1 atoms): 11 s on 8 vCPUs (AMD EPYC).", "the guest's own crystal, relaxed in r²SCAN+rVV10, in our DFT code (1 atoms): 14 s on 8 vCPUs (AMD EPYC).", "the guest's own crystal, relaxed in PBEsol, in our DFT code (1 atoms): 8 s on 8 vCPUs (AMD EPYC)."]}